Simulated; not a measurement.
{"series": "Selective deposition: SiMe₂(nOct)(NMe₂) [(dimethylamino)dimethyl(octyl)silane] on each surface", "what_changes": "the surface", "about": "These values are gathered from the members' own records, and the series may have further members that aren't given here. A pair of members is compared in the methods that have both. The methods disagree on it if two put it in opposite orders, each by more than any stated margin, and it's otherwise too close to tell if one is within that margin. Signs are counted likewise. A percentage is null where the mean size is within the margin. Agreement between methods doesn't show that they're right.", "quantities": [{"quantity": "the whole molecule's adsorption energy, in eV", "methods_and_checks": ["Plane-wave PAW DFT on slabs in the DFT code. Learned potentials proposed the structures, r²SCAN+rVV10 converged them, and any other method is a single point on those. Energies have no zero-point terms. The fastest of the searched reactions is taken for each member, by transition-state theory at 250 °C and 10 Pa, so its sort can change along the series. No rate can exceed the gas's collisions with a site. A star marks what is bound to the surface, and an amorphous face is one small patch, whose sites may not be typical. A product can fall back until its by-product leaves, or until a further step uses it up, which is assumed to take a second. An H atom that splits off an arriving molecule on a metal is assumed not to return. This method's transition states missed our check against measurements: r²SCAN+rVV10 put 18 of 19, mostly of small molecules on silicon and metals, lower against the gas than experiments do, and was off by 0.38 eV on average (76% of their mean size, or 3.7 decades in a rate at 250 °C), and rev-vdW-DF2 by 0.30 eV (59%). A second check judged r²SCAN+rVV10's mean errors by pass marks that we fixed beforehand. Its measurements are mostly of small molecules, and its desorptions mostly of weakly bound ones, near 200 K. The 55 free-energy barriers to desorption from metals were 22% off, mostly too high, which passes, but is no better than guessing one value for all (rev-vdW-DF2 was 30% off, mostly too low, and misses). Without Au and Ag r²SCAN+rVV10's error is 32%, which would miss. The 31 on bare oxides and graphite were 18% off, which passes (rev-vdW-DF2 was 29% off, and misses). The 20 prefactors of desorption were 1.5 decades off, mostly too high, which only just passes, but is no better than guessing one value for all. The 16 free-energy barriers to a first reaction on metals were 26% off, mostly too low, which misses (rev-vdW-DF2 was 26% off, mostly too low, and misses). The 14 free-energy barriers to a layer's decomposition on metals were 51% off, mostly too high, which misses, and is no better than guessing one value for all (rev-vdW-DF2 was 50% off, and misses). The worst was four times too high, in a perfect layer that left its fragments no free site, and 3 more layers gave no value. The 10 chances that a precursor reacts at a collision were 4.2 decades off, too high in 8, which misses, and is no better than guessing one value for all (rev-vdW-DF2 was 4.0 decades off, too high in 8, and misses). About half of those references are our estimates from the dose that saturates a face, whereas the calculation is for its best site. The 12 chances that H₂ or CH₄ reacts at a collision with a metal were 1.6 decades off, too high in 12, which passes (rev-vdW-DF2 was 1.0 decades off, too high in 10, and passes). The 43 full layers' densities were 27% off, which misses. On metals the outcome was right for 42 of 43 molecules that react on heating, and 18 of 27 that leave whole, which misses. Another 5 of its slowest cases hadn't ended. No rate was checked for a precursor of Mo, Ru or Hf, on a native oxide, or for any precursor on a layer. These are calculated steps on ideal slabs, and no forecast of whether or where a film grows, even where the methods agree. A rule that we built on such steps called 22 of 50 published cases of selective deposition rightly (44%), where always saying “no selectivity” gets 25."], "members": [{"member": "amorphous Al₂O₃ with 7.2 OH per nm²", "note": "Its cell is the wider one. The bound molecule comes within 2.6 Å of its periodic image, so its energy includes that contact.", "r²SCAN+rVV10": -1.76, "rev-vdW-DF2": -1.51, "optB88-vdW": -2.0, "HSE06-D3(BJ)": -1.79, "ωB97M-V": -1.96}, {"member": "amorphous HfO₂ with 6.7 OH per nm²", "note": "Its cell is the wider one. The face has rearranged under the bound molecule, in that 1 of its Hf–O bonds parted. The binding includes that, and no barrier to it was searched for.", "r²SCAN+rVV10": -1.77, "rev-vdW-DF2": -1.54, "optB88-vdW": -2.05, "HSE06-D3(BJ)": -2.14, "ωB97M-V": -1.87}, {"member": "amorphous SiO₂ with 4.1 OH per nm²", "note": "Its cell is the wider one. The bound molecule comes within 2.9 Å of its periodic image, so its energy includes that contact.", "r²SCAN+rVV10": -1.35, "rev-vdW-DF2": -1.29, "optB88-vdW": -1.67, "HSE06-D3(BJ)": -1.47, "ωB97M-V": -1.33}, {"member": "amorphous Si₃N₄ with 4.3 NH₂ and 4.3 NH per nm²", "note": "Its cell is the wider one.", "r²SCAN+rVV10": -1.1, "rev-vdW-DF2": -0.96, "optB88-vdW": -1.34, "HSE06-D3(BJ)": -1.24, "ωB97M-V": -1.22}, {"member": "bare Cu(111)", "note": "Its cell is the wider one. The bound molecule comes within 2.6 Å of its periodic image, so its energy includes that contact.", "r²SCAN+rVV10": -1.82, "rev-vdW-DF2": -1.36, "optB88-vdW": -1.68}, {"member": "bare Mo(110)", "note": "Its cell is the wider one. The bound molecule comes within 2.5 Å of its periodic image, so its energy includes that contact.", "r²SCAN+rVV10": -2.14, "rev-vdW-DF2": -1.81, "optB88-vdW": -2.0}, {"member": "bare Ru(0001)", "note": "Its cell is the wider one. The bound molecule comes within 2.7 Å of its periodic image, so its energy includes that contact.", "r²SCAN+rVV10": -2.42, "rev-vdW-DF2": -1.87, "optB88-vdW": -2.05}, {"member": "bare TiN(100)", "note": "Its cell is the wider one. The bound molecule comes within 2.4 Å of its periodic image, so its energy includes that contact.", "r²SCAN+rVV10": -1.89, "rev-vdW-DF2": -1.55, "optB88-vdW": -1.92}, {"member": "bare W(110)", "note": "Its cell is the wider one. The bound molecule comes within 2.9 Å of its periodic image, so its energy includes that contact.", "r²SCAN+rVV10": -2.25, "rev-vdW-DF2": -1.9, "optB88-vdW": -2.06}, {"member": "methylated amorphous SiO₂ (a model of SiOCH), with 2.8 Si–CH₃ and 1.4 OH per nm²", "note": "Its cell is the wider one.", "r²SCAN+rVV10": -1.12, "rev-vdW-DF2": -1.01, "optB88-vdW": -1.41, "HSE06-D3(BJ)": -1.21, "ωB97M-V": -1.16}], "agreement": {"margin": 0.03, "all methods": {"on_each_member's_sign": {"agree": 10, "disagree": 0}, "on_each_pair's_order": {"agree": 33, "disagree": 7, "too_close_to_tell": 5}}, "rev-vdW-DF2 against r²SCAN+rVV10": {"on_each_member's_sign": {"agree": 10, "disagree": 0}, "on_each_pair's_order": {"agree": 39, "disagree": 2, "too_close_to_tell": 4}, "mean_difference": 0.282, "mean_absolute_difference_as_percent_of_the_mean_size": 16.0, "mean_absolute_difference_in_changes_between_members_as_percent_of_their_mean_size": 34.4}, "optB88-vdW against r²SCAN+rVV10": {"on_each_member's_sign": {"agree": 10, "disagree": 0}, "on_each_pair's_order": {"agree": 33, "disagree": 5, "too_close_to_tell": 7}, "mean_difference": -0.056, "mean_absolute_difference_as_percent_of_the_mean_size": 12.7, "mean_absolute_difference_in_changes_between_members_as_percent_of_their_mean_size": 53.8}, "HSE06-D3(BJ) against r²SCAN+rVV10": {"on_each_member's_sign": {"agree": 5, "disagree": 0}, "on_each_pair's_order": {"agree": 8, "disagree": 0, "too_close_to_tell": 2}, "mean_difference": -0.15, "mean_absolute_difference_as_percent_of_the_mean_size": 10.6, "mean_absolute_difference_in_changes_between_members_as_percent_of_their_mean_size": 36.9}, "ωB97M-V against r²SCAN+rVV10": {"on_each_member's_sign": {"agree": 5, "disagree": 0}, "on_each_pair's_order": {"agree": 8, "disagree": 0, "too_close_to_tell": 2}, "mean_difference": -0.088, "mean_absolute_difference_as_percent_of_the_mean_size": 6.8, "mean_absolute_difference_in_changes_between_members_as_percent_of_their_mean_size": 26.3}}}, {"quantity": "the energy of the fastest reaction's top, from the reactants, in eV", "methods_and_checks": ["Plane-wave PAW DFT on slabs in the DFT code. Learned potentials proposed the structures, r²SCAN+rVV10 converged them, and any other method is a single point on those. Energies have no zero-point terms. The fastest of the searched reactions is taken for each member, by transition-state theory at 250 °C and 10 Pa, so its sort can change along the series. No rate can exceed the gas's collisions with a site. A star marks what is bound to the surface, and an amorphous face is one small patch, whose sites may not be typical. A product can fall back until its by-product leaves, or until a further step uses it up, which is assumed to take a second. An H atom that splits off an arriving molecule on a metal is assumed not to return. This method's transition states missed our check against measurements: r²SCAN+rVV10 put 18 of 19, mostly of small molecules on silicon and metals, lower against the gas than experiments do, and was off by 0.38 eV on average (76% of their mean size, or 3.7 decades in a rate at 250 °C), and rev-vdW-DF2 by 0.30 eV (59%). A second check judged r²SCAN+rVV10's mean errors by pass marks that we fixed beforehand. Its measurements are mostly of small molecules, and its desorptions mostly of weakly bound ones, near 200 K. The 55 free-energy barriers to desorption from metals were 22% off, mostly too high, which passes, but is no better than guessing one value for all (rev-vdW-DF2 was 30% off, mostly too low, and misses). Without Au and Ag r²SCAN+rVV10's error is 32%, which would miss. The 31 on bare oxides and graphite were 18% off, which passes (rev-vdW-DF2 was 29% off, and misses). The 20 prefactors of desorption were 1.5 decades off, mostly too high, which only just passes, but is no better than guessing one value for all. The 16 free-energy barriers to a first reaction on metals were 26% off, mostly too low, which misses (rev-vdW-DF2 was 26% off, mostly too low, and misses). The 14 free-energy barriers to a layer's decomposition on metals were 51% off, mostly too high, which misses, and is no better than guessing one value for all (rev-vdW-DF2 was 50% off, and misses). The worst was four times too high, in a perfect layer that left its fragments no free site, and 3 more layers gave no value. The 10 chances that a precursor reacts at a collision were 4.2 decades off, too high in 8, which misses, and is no better than guessing one value for all (rev-vdW-DF2 was 4.0 decades off, too high in 8, and misses). About half of those references are our estimates from the dose that saturates a face, whereas the calculation is for its best site. The 12 chances that H₂ or CH₄ reacts at a collision with a metal were 1.6 decades off, too high in 12, which passes (rev-vdW-DF2 was 1.0 decades off, too high in 10, and passes). The 43 full layers' densities were 27% off, which misses. On metals the outcome was right for 42 of 43 molecules that react on heating, and 18 of 27 that leave whole, which misses. Another 5 of its slowest cases hadn't ended. No rate was checked for a precursor of Mo, Ru or Hf, on a native oxide, or for any precursor on a layer. These are calculated steps on ideal slabs, and no forecast of whether or where a film grows, even where the methods agree. A rule that we built on such steps called 22 of 50 published cases of selective deposition rightly (44%), where always saying “no selectivity” gets 25."], "members": [{"member": "amorphous Al₂O₃ with 7.2 OH per nm²", "note": "O–H* + SiMe₂(nOct)(NMe₂) → O–SiMe₂(nOct)* + HNMe₂. Another proposed path, which might be lower, came to nothing in DFT. Its cell is the wider one. The bound molecule comes within 2.6 Å of its periodic image, so its energy includes that contact.", "r²SCAN+rVV10": -0.58, "rev-vdW-DF2": -0.44, "optB88-vdW": -0.79, "HSE06-D3(BJ)": -0.62, "ωB97M-V": -0.62}, {"member": "amorphous HfO₂ with 6.7 OH per nm²", "note": "O–H* + SiMe₂(nOct)(NMe₂) → O–SiMe₂(nOct)* + HNMe₂. Its top is the highest structure on the lowest way through all that DFT's search calculated, and may be no true saddle. Its cell is the wider one. The face has rearranged under the bound molecule, in that 1 of its Hf–O bonds parted. The binding includes that, and no barrier to it was searched for.", "r²SCAN+rVV10": -0.69, "rev-vdW-DF2": -0.42, "optB88-vdW": -0.9, "HSE06-D3(BJ)": -0.91, "ωB97M-V": -0.8}, {"member": "amorphous SiO₂ with 4.1 OH per nm²", "note": "O–H* + SiMe₂(nOct)(NMe₂) → O–SiMe₂(nOct)* + HNMe₂. Its top is the highest structure on the lowest way through all that DFT's search calculated, and may be no true saddle. Its cell is the wider one. The bound molecule comes within 2.9 Å of its periodic image, so its energy includes that contact.", "r²SCAN+rVV10": -0.65, "rev-vdW-DF2": -0.59, "optB88-vdW": -1.04, "HSE06-D3(BJ)": -0.7, "ωB97M-V": -0.76}, {"member": "amorphous Si₃N₄ with 4.3 NH₂ and 4.3 NH per nm²", "note": "N–H* + SiMe₂(nOct)(NMe₂) → N–SiMe₂(nOct)* + HNMe₂. Its cell is the wider one.", "r²SCAN+rVV10": 0.42, "rev-vdW-DF2": 0.47, "optB88-vdW": 0.11, "HSE06-D3(BJ)": 0.32, "ωB97M-V": 0.34}, {"member": "bare Cu(111)", "note": "SiMe₂(nOct)(NMe₂) → C₁₂H₂₈NSi* + H*, by C–H scission. Its cell is the wider one. The bound molecule comes within 2.6 Å of its periodic image, so its energy includes that contact.", "r²SCAN+rVV10": -0.64, "rev-vdW-DF2": -0.09}, {"member": "bare Mo(110)", "note": "SiMe₂(nOct)(NMe₂) → C₁₂H₂₈NSi* + H*, by C–H scission. Its cell is the wider one. The bound molecule comes within 2.5 Å of its periodic image, so its energy includes that contact.", "r²SCAN+rVV10": -1.66, "rev-vdW-DF2": -1.35, "optB88-vdW": -1.44}, {"member": "bare Ru(0001)", "note": "SiMe₂(nOct)(NMe₂) → C₁₂H₂₈NSi* + H*, by C–H scission. Its cell is the wider one. The bound molecule comes within 2.7 Å of its periodic image, so its energy includes that contact.", "r²SCAN+rVV10": -2.12, "rev-vdW-DF2": -1.55, "optB88-vdW": -1.59}, {"member": "bare TiN(100)", "note": "SiMe₂(nOct)(NMe₂) → SiMe₂(nOct)* + NMe₂*. Another reaction is quicker, but mostly turns back (SiMe₂(nOct)(NMe₂) → C₁₂H₂₈NSi* + H*, by C–H scission, with the H going to the face's N). Its cell is the wider one. The bound molecule comes within 2.4 Å of its periodic image, so its energy includes that contact.", "rev-vdW-DF2": 0.05, "optB88-vdW": -0.34}, {"member": "bare W(110)", "note": "SiMe₂(nOct)(NMe₂) → C₁₂H₂₈NSi* + H*, by C–H scission. Its cell is the wider one. The bound molecule comes within 2.9 Å of its periodic image, so its energy includes that contact.", "r²SCAN+rVV10": -1.95, "rev-vdW-DF2": -1.58, "optB88-vdW": -1.64}, {"member": "methylated amorphous SiO₂ (a model of SiOCH), with 2.8 Si–CH₃ and 1.4 OH per nm²", "note": "O–H* + SiMe₂(nOct)(NMe₂) → O–SiMe₂(nOct)* + HNMe₂. Its cell is the wider one.", "r²SCAN+rVV10": -0.48, "rev-vdW-DF2": -0.4, "optB88-vdW": -0.82, "HSE06-D3(BJ)": -0.5, "ωB97M-V": -0.6}]}, {"quantity": "the fastest reaction's barrier from the bound molecule, in eV", "methods_and_checks": ["Plane-wave PAW DFT on slabs in the DFT code. Learned potentials proposed the structures, r²SCAN+rVV10 converged them, and any other method is a single point on those. Energies have no zero-point terms. The fastest of the searched reactions is taken for each member, by transition-state theory at 250 °C and 10 Pa, so its sort can change along the series. No rate can exceed the gas's collisions with a site. A star marks what is bound to the surface, and an amorphous face is one small patch, whose sites may not be typical. A product can fall back until its by-product leaves, or until a further step uses it up, which is assumed to take a second. An H atom that splits off an arriving molecule on a metal is assumed not to return. This method's transition states missed our check against measurements: r²SCAN+rVV10 put 18 of 19, mostly of small molecules on silicon and metals, lower against the gas than experiments do, and was off by 0.38 eV on average (76% of their mean size, or 3.7 decades in a rate at 250 °C), and rev-vdW-DF2 by 0.30 eV (59%). A second check judged r²SCAN+rVV10's mean errors by pass marks that we fixed beforehand. Its measurements are mostly of small molecules, and its desorptions mostly of weakly bound ones, near 200 K. The 55 free-energy barriers to desorption from metals were 22% off, mostly too high, which passes, but is no better than guessing one value for all (rev-vdW-DF2 was 30% off, mostly too low, and misses). Without Au and Ag r²SCAN+rVV10's error is 32%, which would miss. The 31 on bare oxides and graphite were 18% off, which passes (rev-vdW-DF2 was 29% off, and misses). The 20 prefactors of desorption were 1.5 decades off, mostly too high, which only just passes, but is no better than guessing one value for all. The 16 free-energy barriers to a first reaction on metals were 26% off, mostly too low, which misses (rev-vdW-DF2 was 26% off, mostly too low, and misses). The 14 free-energy barriers to a layer's decomposition on metals were 51% off, mostly too high, which misses, and is no better than guessing one value for all (rev-vdW-DF2 was 50% off, and misses). The worst was four times too high, in a perfect layer that left its fragments no free site, and 3 more layers gave no value. The 10 chances that a precursor reacts at a collision were 4.2 decades off, too high in 8, which misses, and is no better than guessing one value for all (rev-vdW-DF2 was 4.0 decades off, too high in 8, and misses). About half of those references are our estimates from the dose that saturates a face, whereas the calculation is for its best site. The 12 chances that H₂ or CH₄ reacts at a collision with a metal were 1.6 decades off, too high in 12, which passes (rev-vdW-DF2 was 1.0 decades off, too high in 10, and passes). The 43 full layers' densities were 27% off, which misses. On metals the outcome was right for 42 of 43 molecules that react on heating, and 18 of 27 that leave whole, which misses. Another 5 of its slowest cases hadn't ended. No rate was checked for a precursor of Mo, Ru or Hf, on a native oxide, or for any precursor on a layer. These are calculated steps on ideal slabs, and no forecast of whether or where a film grows, even where the methods agree. A rule that we built on such steps called 22 of 50 published cases of selective deposition rightly (44%), where always saying “no selectivity” gets 25."], "members": [{"member": "amorphous Al₂O₃ with 7.2 OH per nm²", "note": "O–H* + SiMe₂(nOct)(NMe₂) → O–SiMe₂(nOct)* + HNMe₂. Another proposed path, which might be lower, came to nothing in DFT. Its cell is the wider one. The bound molecule comes within 2.6 Å of its periodic image, so its energy includes that contact.", "r²SCAN+rVV10": 1.18, "rev-vdW-DF2": 1.07, "optB88-vdW": 1.22, "HSE06-D3(BJ)": 1.17, "ωB97M-V": 1.34}, {"member": "amorphous HfO₂ with 6.7 OH per nm²", "note": "O–H* + SiMe₂(nOct)(NMe₂) → O–SiMe₂(nOct)* + HNMe₂. Its top is the highest structure on the lowest way through all that DFT's search calculated, and may be no true saddle. Its cell is the wider one. The face has rearranged under the bound molecule, in that 1 of its Hf–O bonds parted. The binding includes that, and no barrier to it was searched for.", "r²SCAN+rVV10": 1.08, "rev-vdW-DF2": 1.12, "optB88-vdW": 1.15, "HSE06-D3(BJ)": 1.22, "ωB97M-V": 1.07}, {"member": "amorphous SiO₂ with 4.1 OH per nm²", "note": "O–H* + SiMe₂(nOct)(NMe₂) → O–SiMe₂(nOct)* + HNMe₂. Its top is the highest structure on the lowest way through all that DFT's search calculated, and may be no true saddle. Its cell is the wider one. The bound molecule comes within 2.9 Å of its periodic image, so its energy includes that contact.", "r²SCAN+rVV10": 0.7, "rev-vdW-DF2": 0.7, "optB88-vdW": 0.63, "HSE06-D3(BJ)": 0.77, "ωB97M-V": 0.57}, {"member": "amorphous Si₃N₄ with 4.3 NH₂ and 4.3 NH per nm²", "note": "N–H* + SiMe₂(nOct)(NMe₂) → N–SiMe₂(nOct)* + HNMe₂. Its cell is the wider one.", "r²SCAN+rVV10": 1.52, "rev-vdW-DF2": 1.43, "optB88-vdW": 1.45, "HSE06-D3(BJ)": 1.55, "ωB97M-V": 1.56}, {"member": "bare Cu(111)", "note": "SiMe₂(nOct)(NMe₂) → C₁₂H₂₈NSi* + H*, by C–H scission. Its cell is the wider one. The bound molecule comes within 2.6 Å of its periodic image, so its energy includes that contact.", "r²SCAN+rVV10": 1.18, "rev-vdW-DF2": 1.28, "optB88-vdW": 1.39}, {"member": "bare Mo(110)", "note": "SiMe₂(nOct)(NMe₂) → C₁₂H₂₈NSi* + H*, by C–H scission. Its cell is the wider one. The bound molecule comes within 2.5 Å of its periodic image, so its energy includes that contact.", "r²SCAN+rVV10": 0.48, "rev-vdW-DF2": 0.47, "optB88-vdW": 0.56}, {"member": "bare Ru(0001)", "note": "SiMe₂(nOct)(NMe₂) → C₁₂H₂₈NSi* + H*, by C–H scission. Its cell is the wider one. The bound molecule comes within 2.7 Å of its periodic image, so its energy includes that contact.", "r²SCAN+rVV10": 0.3, "rev-vdW-DF2": 0.32, "optB88-vdW": 0.46}, {"member": "bare TiN(100)", "note": "SiMe₂(nOct)(NMe₂) → SiMe₂(nOct)* + NMe₂*. Another reaction is quicker, but mostly turns back (SiMe₂(nOct)(NMe₂) → C₁₂H₂₈NSi* + H*, by C–H scission, with the H going to the face's N). Its cell is the wider one. The bound molecule comes within 2.4 Å of its periodic image, so its energy includes that contact.", "rev-vdW-DF2": 1.6, "optB88-vdW": 1.58}, {"member": "bare W(110)", "note": "SiMe₂(nOct)(NMe₂) → C₁₂H₂₈NSi* + H*, by C–H scission. Its cell is the wider one. The bound molecule comes within 2.9 Å of its periodic image, so its energy includes that contact.", "r²SCAN+rVV10": 0.31, "rev-vdW-DF2": 0.32, "optB88-vdW": 0.42}, {"member": "methylated amorphous SiO₂ (a model of SiOCH), with 2.8 Si–CH₃ and 1.4 OH per nm²", "note": "O–H* + SiMe₂(nOct)(NMe₂) → O–SiMe₂(nOct)* + HNMe₂. Its cell is the wider one.", "r²SCAN+rVV10": 0.64, "rev-vdW-DF2": 0.61, "optB88-vdW": 0.59, "HSE06-D3(BJ)": 0.7, "ωB97M-V": 0.57}]}, {"quantity": "the fastest reaction's effective free-energy barrier G at 250 °C and 10 Pa, in eV, such that its rate for a site is (kT/h) exp(−G/kT)", "methods_and_checks": ["Plane-wave PAW DFT on slabs in the DFT code. Learned potentials proposed the structures, r²SCAN+rVV10 converged them, and any other method is a single point on those. Energies have no zero-point terms. The fastest of the searched reactions is taken for each member, by transition-state theory at 250 °C and 10 Pa, so its sort can change along the series. No rate can exceed the gas's collisions with a site. A star marks what is bound to the surface, and an amorphous face is one small patch, whose sites may not be typical. A product can fall back until its by-product leaves, or until a further step uses it up, which is assumed to take a second. An H atom that splits off an arriving molecule on a metal is assumed not to return. This method's transition states missed our check against measurements: r²SCAN+rVV10 put 18 of 19, mostly of small molecules on silicon and metals, lower against the gas than experiments do, and was off by 0.38 eV on average (76% of their mean size, or 3.7 decades in a rate at 250 °C), and rev-vdW-DF2 by 0.30 eV (59%). A second check judged r²SCAN+rVV10's mean errors by pass marks that we fixed beforehand. Its measurements are mostly of small molecules, and its desorptions mostly of weakly bound ones, near 200 K. The 55 free-energy barriers to desorption from metals were 22% off, mostly too high, which passes, but is no better than guessing one value for all (rev-vdW-DF2 was 30% off, mostly too low, and misses). Without Au and Ag r²SCAN+rVV10's error is 32%, which would miss. The 31 on bare oxides and graphite were 18% off, which passes (rev-vdW-DF2 was 29% off, and misses). The 20 prefactors of desorption were 1.5 decades off, mostly too high, which only just passes, but is no better than guessing one value for all. The 16 free-energy barriers to a first reaction on metals were 26% off, mostly too low, which misses (rev-vdW-DF2 was 26% off, mostly too low, and misses). The 14 free-energy barriers to a layer's decomposition on metals were 51% off, mostly too high, which misses, and is no better than guessing one value for all (rev-vdW-DF2 was 50% off, and misses). The worst was four times too high, in a perfect layer that left its fragments no free site, and 3 more layers gave no value. The 10 chances that a precursor reacts at a collision were 4.2 decades off, too high in 8, which misses, and is no better than guessing one value for all (rev-vdW-DF2 was 4.0 decades off, too high in 8, and misses). About half of those references are our estimates from the dose that saturates a face, whereas the calculation is for its best site. The 12 chances that H₂ or CH₄ reacts at a collision with a metal were 1.6 decades off, too high in 12, which passes (rev-vdW-DF2 was 1.0 decades off, too high in 10, and passes). The 43 full layers' densities were 27% off, which misses. On metals the outcome was right for 42 of 43 molecules that react on heating, and 18 of 27 that leave whole, which misses. Another 5 of its slowest cases hadn't ended. No rate was checked for a precursor of Mo, Ru or Hf, on a native oxide, or for any precursor on a layer. These are calculated steps on ideal slabs, and no forecast of whether or where a film grows, even where the methods agree. A rule that we built on such steps called 22 of 50 published cases of selective deposition rightly (44%), where always saying “no selectivity” gets 25."], "members": [{"member": "amorphous Al₂O₃ with 7.2 OH per nm²", "note": "O–H* + SiMe₂(nOct)(NMe₂) → O–SiMe₂(nOct)* + HNMe₂. Another proposed path, which might be lower, came to nothing in DFT. In r²SCAN+rVV10 that rate is 10^-1.3 s⁻¹. Its cell is the wider one. The bound molecule comes within 2.6 Å of its periodic image, so its energy includes that contact.", "r²SCAN+rVV10": 1.49, "rev-vdW-DF2": 1.64, "optB88-vdW": 1.3, "HSE06-D3(BJ)": 1.45, "ωB97M-V": 1.45}, {"member": "amorphous HfO₂ with 6.7 OH per nm²", "note": "O–H* + SiMe₂(nOct)(NMe₂) → O–SiMe₂(nOct)* + HNMe₂. Its top is the highest structure on the lowest way through all that DFT's search calculated, and may be no true saddle. In r²SCAN+rVV10 that rate is 10^-0.5 s⁻¹. Its cell is the wider one. The face has rearranged under the bound molecule, in that 1 of its Hf–O bonds parted. The binding includes that, and no barrier to it was searched for.", "r²SCAN+rVV10": 1.4, "rev-vdW-DF2": 1.62, "optB88-vdW": 1.46, "HSE06-D3(BJ)": 1.53, "ωB97M-V": 1.38}, {"member": "amorphous SiO₂ with 4.1 OH per nm²", "note": "O–H* + SiMe₂(nOct)(NMe₂) → O–SiMe₂(nOct)* + HNMe₂. Its top is the highest structure on the lowest way through all that DFT's search calculated, and may be no true saddle. In r²SCAN+rVV10 that rate is 10^0.3 s⁻¹. Its cell is the wider one. The bound molecule comes within 2.9 Å of its periodic image, so its energy includes that contact.", "r²SCAN+rVV10": 1.33, "rev-vdW-DF2": 1.38, "optB88-vdW": 0.97, "HSE06-D3(BJ)": 1.27, "ωB97M-V": 1.21}, {"member": "amorphous Si₃N₄ with 4.3 NH₂ and 4.3 NH per nm²", "note": "N–H* + SiMe₂(nOct)(NMe₂) → N–SiMe₂(nOct)* + HNMe₂. In r²SCAN+rVV10 that rate is 10^-9.8 s⁻¹. Its cell is the wider one.", "r²SCAN+rVV10": 2.37, "rev-vdW-DF2": 2.42, "optB88-vdW": 2.06, "HSE06-D3(BJ)": 2.26, "ωB97M-V": 2.29}, {"member": "bare Cu(111)", "note": "SiMe₂(nOct)(NMe₂) → C₁₂H₂₈NSi* + H*, by C–H scission. In r²SCAN+rVV10 that rate is 10^2.1 s⁻¹. By r²SCAN+rVV10 at 250 °C its H could return within a second, so its rate holds only if that H is carried off. Its cell is the wider one. The bound molecule comes within 2.6 Å of its periodic image, so its energy includes that contact.", "r²SCAN+rVV10": 1.14, "rev-vdW-DF2": 1.58, "optB88-vdW": 1.4}, {"member": "bare Mo(110)", "note": "SiMe₂(nOct)(NMe₂) → C₁₂H₂₈NSi* + H*, by C–H scission. In r²SCAN+rVV10 that rate is 10^4.2 s⁻¹. Its cell is the wider one. The bound molecule comes within 2.5 Å of its periodic image, so its energy includes that contact.", "r²SCAN+rVV10": 0.92, "rev-vdW-DF2": 0.92, "optB88-vdW": 0.92}, {"member": "bare Ru(0001)", "note": "SiMe₂(nOct)(NMe₂) → C₁₂H₂₈NSi* + H*, by C–H scission. In r²SCAN+rVV10 that rate is 10^4.2 s⁻¹. Even unreacted, the molecule stays bound for over a second. Its cell is the wider one. The bound molecule comes within 2.7 Å of its periodic image, so its energy includes that contact.", "r²SCAN+rVV10": 0.92, "rev-vdW-DF2": 0.92, "optB88-vdW": 0.92}, {"member": "bare TiN(100)", "note": "SiMe₂(nOct)(NMe₂) → SiMe₂(nOct)* + NMe₂*. Another reaction is quicker, but mostly turns back (SiMe₂(nOct)(NMe₂) → C₁₂H₂₈NSi* + H*, by C–H scission, with the H going to the face's N). No value is given, since a reaction is crossed far faster than any lasts, so that the rate would rest on what happens next. Its cell is the wider one. The bound molecule comes within 2.4 Å of its periodic image, so its energy includes that contact."}, {"member": "bare W(110)", "note": "SiMe₂(nOct)(NMe₂) → C₁₂H₂₈NSi* + H*, by C–H scission. In r²SCAN+rVV10 that rate is 10^4.2 s⁻¹. Even unreacted, the molecule stays bound for over a second. Its cell is the wider one. The bound molecule comes within 2.9 Å of its periodic image, so its energy includes that contact.", "r²SCAN+rVV10": 0.92, "rev-vdW-DF2": 0.92, "optB88-vdW": 0.92}, {"member": "methylated amorphous SiO₂ (a model of SiOCH), with 2.8 Si–CH₃ and 1.4 OH per nm²", "note": "O–H* + SiMe₂(nOct)(NMe₂) → O–SiMe₂(nOct)* + HNMe₂. In r²SCAN+rVV10 that rate is 10^-2.2 s⁻¹. Its cell is the wider one.", "r²SCAN+rVV10": 1.58, "rev-vdW-DF2": 1.66, "optB88-vdW": 1.23, "HSE06-D3(BJ)": 1.55, "ωB97M-V": 1.46}], "agreement": {"margin": 0.05, "all methods": {"on_each_member's_sign": {"agree": 9, "disagree": 0}, "on_each_pair's_order": {"agree": 23, "disagree": 6, "too_close_to_tell": 7}}, "rev-vdW-DF2 against r²SCAN+rVV10": {"on_each_member's_sign": {"agree": 9, "disagree": 0}, "on_each_pair's_order": {"agree": 28, "disagree": 1, "too_close_to_tell": 7}, "mean_difference": 0.11, "mean_absolute_difference_as_percent_of_the_mean_size": 8.2, "mean_absolute_difference_in_changes_between_members_as_percent_of_their_mean_size": 30.0}, "optB88-vdW against r²SCAN+rVV10": {"on_each_member's_sign": {"agree": 9, "disagree": 0}, "on_each_pair's_order": {"agree": 24, "disagree": 6, "too_close_to_tell": 6}, "mean_difference": -0.0989, "mean_absolute_difference_as_percent_of_the_mean_size": 12.7, "mean_absolute_difference_in_changes_between_members_as_percent_of_their_mean_size": 49.2}, "HSE06-D3(BJ) against r²SCAN+rVV10": {"on_each_member's_sign": {"agree": 5, "disagree": 0}, "on_each_pair's_order": {"agree": 8, "disagree": 1, "too_close_to_tell": 1}, "mean_difference": -0.022, "mean_absolute_difference_as_percent_of_the_mean_size": 4.5, "mean_absolute_difference_in_changes_between_members_as_percent_of_their_mean_size": 22.6}, "ωB97M-V against r²SCAN+rVV10": {"on_each_member's_sign": {"agree": 5, "disagree": 0}, "on_each_pair's_order": {"agree": 9, "disagree": 0, "too_close_to_tell": 1}, "mean_difference": -0.076, "mean_absolute_difference_as_percent_of_the_mean_size": 4.7, "mean_absolute_difference_in_changes_between_members_as_percent_of_their_mean_size": 12.4}}}]}